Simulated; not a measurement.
{"formula": "Ti5Ga3", "space_group": "P6_3/mcm", "property": "a calculation that gave no result", "of": {"calculation": "magnetocrystalline anisotropy", "settings": {"functional": "r2SCAN", "self-consistent": false}}, "method": {"name": "magnetocrystalline anisotropy, for the crystal as relaxed in r²SCAN", "program": "dft"}, "notes": ["The remaining notes are on the crystal's structure and ground state.", "A real form can lie above another if it is made at high pressure or temperature. DFT can also misrank two forms, as r²SCAN puts rutile above anatase, and hcp Co above bcc.", "r²SCAN can give a metal moments that are too large, or that the real one lacks, and can choose the wrong order."], "caution": "The crystal's structure or ground state is in some doubt; see the notes after the results.", "structure": {"cell": {"a": 7.572, "c": 5.303}, "sites": [["Ti", "4d", "1/3", "2/3", 0], ["Ti", "6g", 0.239, 0, 0.25], ["Ga", "6g", 0.6059, 0, 0.25]], "relaxed_in": "r²SCAN", "starting_structure": "a calculated one from the Materials Project"}, "ground_state": {"method": "r²SCAN", "program": "dft", "energy_above_hull_meV_per_atom": 26, "magnetic_order": "ferromagnetic"}, "notes_on_the_results": {"notes": ["The anisotropy is not settled, since the spins' response to spin–orbit coupling could not be solved.", "The remaining notes are on the crystal's structure and ground state.", "The crystal lies 26 meV per atom above another structure of this formula, one from the Materials Project in space group I4/mcm."]}, "run_times": {"this_calculation": ["r²SCAN single point with force-theorem magnetic anisotropy, stopped by an error (16 atoms, 175 k-points, spin-polarised): 33 s on 16 vCPUs (AMD EPYC)."]}}